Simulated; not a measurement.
{"formula": "Cu4HfS4", "space_group": "I-42m", "property": "refractive index and optical absorption", "method": {"name": "r²SCAN by independent particles, moved to HSE06's gap, without excitons, local fields, phonons or spin–orbit coupling", "program": "dft", "known_error": "In our tests on 54 crystals with direct gaps over 1.2 eV, it missed the refractive index measured below the gap by 3% on average, while Abbe numbers were about a quarter too high, and absorption near the edge was often only half the measured."}, "notes": ["The onsets share the error of HSE06's gap. In our tests on nine compounds of Cu with an early transition metal, HSE06 was usually too wide, by 0.3 eV on average, and in two such oxides of Ag it was within 0.25.", "The remaining notes are on the crystal's structure and ground state.", "r²SCAN puts Cu's and Ag's filled d levels too high, so such a compound's gap is typically 0.6 to 1.1 eV too narrow, and can close."], "caution": "Some of these results are doubtful; see the notes after them.", "structure": {"cell": {"a": 5.525, "c": 10.73}, "sites": [["Cu", "4c", 0, 0.5, 0], ["Cu", "4e", 0, 0, 0.2596], ["Hf", "2a", 0, 0, 0], ["S", "8i", 0.2501, 0.2501, 0.3724]], "relaxed_in": "r²SCAN", "starting_structure": "a calculated one from the Alexandria database"}, "values": {"refractive_index_at_long_wavelengths": 2.65, "electronic_permittivity": 7.04, "refractive_index_at_589_nm": 2.85, "refractive_index_at_589_nm_by_polarisation": {"across c": 2.86, "along c": 2.83}, "birefringence_at_long_wavelengths": 0.027, "birefringence_at_589_nm": 0.028, "abbe_number": 10, "onset_of_direct_absorption_at_1_per_μm_eV": 2.96, "onset_above_band_gap_eV": 0.04, "onset_of_direct_absorption_at_10_per_μm_eV": 3.49, "direct_absorption_at_589_nm_per_μm": 0, "efficiency_of_an_ideal_solar_cell_0.5_μm_thick_by_direct_absorption_percent": 4.9}, "ground_state": {"method": "r²SCAN", "program": "dft", "energy_above_hull_meV_per_atom": 57, "magnetic_order": "none"}, "notes_on_the_results": {"notes": ["Every transition is moved up by 0.98 eV, which makes the least direct gap 2.95 eV, as in HSE06. The band gap in HSE06 is 2.92 eV, and without phonons nothing is absorbed between the two.", "The transition across r²SCAN's least direct gap, at Γ, is allowed: its Kane energy 2|p|²/m is 1.78 eV, as a mean over polarisations (2.7 across c and 0.00 along c). That is summed over the 2 transitions within about 0.03 eV of the lowest.", "The polarisations' onsets lie close together: their spread, from where one reaches 1 per μm to where all do, is 0.03 eV.", "Up to 10 eV, the mean ε₂, smoothed, has peaks of 14 at 4.4 eV and 7.8 at 8.1 eV.", "Sunlight (AM1.5G) offers 2.3 mA/cm² above the band gap of 2.92 eV, of which a film 500 nm thick on a mirror, with no reflection at its front, absorbs 2.0. With only the radiative loss of a perfect absorber with that gap, a film's efficiency would be 4.9%.", "Spin–orbit coupling, which is left out, narrows the least direct gap by 0.06 eV, and may move the onsets by as much."]}, "run_times": {"this_property": ["HSE06 single point with band energies (9 atoms, 75 k-points, bands at 6 k-points): 42 s on 16 vCPUs (AMD EPYC).", "r²SCAN single point with independent-particle optics, 2 runs (9 atoms, 5×5×5 k-mesh): 21 s (1 k-point for the optics, 20 empty bands) and 1.9 min (38 empty bands) on 4 vCPUs (AMD EPYC).", "Together these used 20 vCPU-minutes."]}}